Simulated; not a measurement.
{"formula": "Sc6AuZn3", "space_group": "P2_1/m", "property": "orbital make-up of the electronic states", "method": {"name": "r²SCAN, with Löwdin's projections of the states", "program": "our DFT code", "known_error": "In our tests on 61 crystals, our DFT code and VASP agreed within 0.05 eV on a centre and 1 point on a share nine times in ten, but another choice of orbitals often changes a share by 10 to 60% of itself, and typically moves a centre by 0.1 eV, or by 0.3 for an early metal's d and 0.7 for a metal's p."}, "notes": ["Our DFT code projects the states on free atoms' orbitals, made orthogonal by Löwdin's method, and our own script averages over energy, so counts and shares are approximate.", "A shell's centre is the mean energy of the middle 80% of its filled states, over all its element's atoms, and its marks are the means around their 10% and 90% points. Its count includes its share of the bonds, so a formally empty shell has one too.", "In our tests against measurement (in arXiv:1505.05245 and arXiv:2007.11150), r²SCAN put the d states of Zn and Cd 1.6 to 3.2 eV too high.", "Energies are from the Fermi level, and states are counted down to −12 eV, or −17 for Sc 3d and Zn 3d. A shell may have gaps between its marks, so its centre is a mean and needn't be a level. Weight in a distant band can pull a mark far out, and the centre too.", "Densities of states are of both spins, and are converged to about 5%, except beside narrow peaks and in dips. Those at the Fermi level are averaged over about 0.1 eV, so beside a steep edge they take in its tail.", "The rest of the states lies in shells that aren't named, such as most elements' outer s, or in no orbital, as between the atoms. Most metals' empty p shells aren't projected on, so their neighbours' counts and shares take in part of that weight.", "The d shell of Sc is wide enough to take in part of the neighbours' states, so its weight in the filled states and at the Fermi level can be too high.", "These states are calculated without spin–orbit coupling, which would split Au 5d."], "values": {"filled_shells": {"Sc 3d": {"electrons_per_atom": 2.0, "centre_eV": -1.37, "lower_mark_eV": -4.6, "upper_mark_eV": -0.2}, "Au 5d": {"electrons_per_atom": 9.5, "centre_eV": -5.32, "lower_mark_eV": -5.6, "upper_mark_eV": -4.9}, "Zn 3d": {"electrons_per_atom": 9.9, "centre_eV": -7.18, "lower_mark_eV": -7.4, "upper_mark_eV": -6.9}}, "states_at_the_fermi_level_per_eV_per_atom": 0.62, "mean_states_per_eV_per_atom_in_ranges_from_the_fermi_level": {"−1.5 to 0 eV": 0.79, "−0.3 to 0 eV": 0.79, "0 to 0.3 eV": 0.45, "0 to 1.5 eV": 1.0}, "shares_at_the_fermi_level_percent": {"Sc 3d": 77, "Au 5d": 1, "Zn 3d": 1, "the rest": 22}, "states_at_the_fermi_level_per_eV_per_atom_of_its_element": {"Sc 3d": 0.79, "Au 5d": 0.047, "Zn 3d": 0.016}}, "structure": {"cell": {"a": 8.606, "b": 4.643, "c": 10.611, "beta": 108.76}, "sites": [["Sc", "2e", 0.0176, 0.25, 0.3983], ["Sc", "2e", 0.2384, 0.25, 0.01], ["Sc", "2e", 0.368, 0.25, 0.6175], ["Sc", "2e", 0.3773, 0.25, 0.3388], ["Sc", "2e", 0.6316, 0.25, 0.1558], ["Sc", "2e", 0.8574, 0.25, 0.8141], ["Au", "2e", 0.5743, 0.25, 0.8692], ["Zn", "2e", 0.1322, 0.25, 0.7334], ["Zn", "2e", 0.7321, 0.25, 0.5289], ["Zn", "2e", 0.9585, 0.25, 0.1199]], "relaxed_in": "r²SCAN", "starting_structure": "a calculated one from the Alexandria database"}, "ground_state": {"method": "r²SCAN", "program": "our DFT code", "energy_above_hull_meV_per_atom": 71, "magnetic_order": "none"}, "notes_on_the_results": {"notes": ["Within 1.5 eV of the Fermi level the density of states, per eV and atom and averaged over about 0.1 eV, is highest (1.37) at +0.85 eV. Within 1.5 eV of the Fermi level it is lowest (0.38) at +0.20 eV."]}, "run_times": {"this_property": ["Our DFT code, r²SCAN single point with density of states (20 atoms, 160 k-points, 784-point k-mesh for the density of states): 69 s on 16 vCPUs (AMD EPYC)."]}}